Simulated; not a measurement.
{"formula": "SrCa2BiP", "space_group": "P4/mmm", "property": "phonon spectrum", "method": {"name": "harmonic phonons by finite displacements in r²SCAN+rVV10", "program": "Our DFT code for the forces and phonopy 4.13 for the interpolation, with our own scripts for the force constants and sums", "known_error": "In our tests of r²SCAN, 11 of 136 crystals with a measured structure had an imaginary mode, and in 7 crystals whose lowest mode was at 20i to 73i cm⁻¹, VASP's lay within 9 cm⁻¹ of it."}, "notes": ["The force constants are from frozen waves at 7 distinct wavevectors, on a superlattice that is at least 15 Å across.", "The LO–TO splitting is from Born charges and ε∞ found by perturbation theory in our DFT code with r²SCAN.", "The optical frequencies at Γ are without the shift of the longitudinal modes.", "The zone's boundary is listed only where a wave doubles the cell.", "The dispersion's lines are in the reciprocal axes of the conventional cell, and run from Γ up to the wave that doubles the primitive cell. A point with * is interpolated, which is least sure for the lowest branches, and can make a real mode imaginary. At ζ = 0 the longitudinal modes have their shift for that direction.", "A negative frequency is an imaginary one.", "The vibrations are calculated without spin–orbit coupling, which can shift them with such heavy atoms.", "The remaining notes are on the crystal's structure and ground state.", "Without spin–orbit coupling, the gap in r²SCAN+rVV10 of a compound of Pb, Bi or Po can be far wider than the real one, as it is in PbTe and Bi₂Te₃.", "With spin–orbit coupling a gap in r²SCAN+rVV10 is usually too narrow, so it needn't be nearer the real one than the gap without."], "caution": "Some of these results are doubtful; see the notes after them.", "values": {"has_imaginary_modes": true, "most_imaginary_frequency_cm-1": -84, "most_imaginary_at": "M", "highest_frequency_cm-1": 382, "optical_frequencies_at_gamma_cm-1": [-52, 29, 29, 37, 58, 58, 114, 129, 129, 300, 357, 357], "highest_longitudinal_frequency_at_gamma_cm-1": 382, "frequencies_at_zone_boundary_cm-1": {"M": [-84, 20, 48, 48, 58, 58, 60, 60, 97, 170, 258, 295, 295, 303, 319], "A": [-82, -69, -69, -23, 48, 48, 95, 95, 112, 182, 259, 290, 304, 304, 310], "R": [-64, -38, -28, 39, 57, 66, 68, 72, 118, 139, 186, 283, 295, 296, 359], "X": [-33, 9, 31, 44, 57, 58, 59, 68, 111, 117, 130, 285, 303, 315, 358], "Z": [33, 33, 38, 38, 47, 48, 60, 60, 120, 140, 140, 188, 302, 359, 359]}, "dispersion_cm-1": {"(ζ, 0, 0)": {"ζ = 0": [-52, 0, 0, 0, 29, 37, 53, 58, 75, 114, 129, 147, 300, 356, 382], "ζ = 1/8*": [-51, 12, 14, 31, 31, 39, 56, 58, 83, 114, 129, 160, 301, 357, 377], "ζ = 1/4*": [-47, 15, 25, 36, 45, 46, 59, 61, 98, 115, 129, 200, 302, 357, 364], "ζ = 3/8*": [-39, 12, 30, 42, 52, 55, 59, 65, 107, 116, 130, 250, 303, 340, 358], "ζ = 1/2": [-33, 9, 31, 44, 57, 58, 59, 68, 111, 117, 130, 285, 303, 315, 358]}, "(ζ, ζ, 0)": {"ζ = 0": [-52, 0, 0, 0, 29, 37, 53, 58, 75, 114, 129, 147, 300, 356, 382], "ζ = 1/8*": [-50, 18, 19, 30, 33, 39, 56, 64, 88, 114, 145, 163, 301, 352, 378], "ζ = 1/4*": [-48, -41, 35, 43, 44, 46, 55, 68, 111, 126, 186, 207, 302, 338, 365], "ζ = 3/8*": [-75, -11, 47, 48, 48, 55, 57, 62, 104, 158, 231, 260, 303, 315, 343], "ζ = 1/2": [-84, 20, 48, 48, 58, 58, 60, 60, 97, 170, 258, 295, 295, 303, 319]}, "(0, 0, ζ)": {"ζ = 0": [0, 0, 0, 29, 29, 37, 58, 58, 65, 129, 129, 137, 322, 356, 356], "ζ = 1/8*": [15, 15, 30, 30, 30, 39, 58, 58, 76, 130, 130, 142, 320, 357, 357], "ζ = 1/4*": [26, 26, 33, 33, 42, 43, 59, 59, 99, 134, 134, 158, 314, 358, 358], "ζ = 3/8*": [32, 32, 36, 36, 46, 47, 59, 59, 115, 138, 138, 178, 306, 359, 359], "ζ = 1/2": [33, 33, 38, 38, 47, 48, 60, 60, 120, 140, 140, 188, 302, 359, 359]}}, "density_of_states": {"bin_width_cm-1": 20, "percent_of_modes": [3, 9, 15, 8, 5, 4, 6, 4, 3, 2, 1, 1, 1, 1, 5, 5, 3, 7, 1], "percent_imaginary": 14.7}, "mean_frequency_cm-1": null, "zero_point_energy_meV_per_atom": null, "vibrational_entropy_J_per_K_mol_atoms": null, "isochoric_heat_capacity_J_per_K_mol_atoms": null}, "structure": {"cell": {"a": 5.4, "c": 5.719}, "sites": [["Sr", "1a", 0, 0, 0], ["Ca", "2e", 0, 0.5, 0.5], ["Bi", "1c", 0.5, 0.5, 0], ["P", "1b", 0, 0, 0.5]], "relaxed_in": "r²SCAN+rVV10", "starting_structure": "a calculated one from the Alexandria database"}, "ground_state": {"method": "r²SCAN+rVV10", "program": "our DFT code", "energy_above_hull_meV_per_atom": 103, "magnetic_order": "none"}, "notes_on_the_results": {"notes": ["There are imaginary modes at 6 of the 7 wavevectors that were calculated. The lowest calculated mode is 84i cm⁻¹ at M. It has 100% of its kinetic energy on Ca, and moves the atoms mostly perpendicular to c. Ca moves furthest. So the crystal would distort at 0 K, unless zero-point motion prevents it. Heat can make such a structure stable, which harmonic phonons can't show.", "The sums over the modes don't count as values, since they need every mode to be real. With every imaginary mode, which is 14.7% of all, taken as a real one of the same size, the sums over the zone give a mean frequency of 136 cm⁻¹, a zero-point energy of 25.3 meV per atom, and at 298 K an entropy of 46.1 and a heat capacity of 23.6 J/(K·mol of atoms)."]}, "run_times": {"this_property": ["Our DFT code, r²SCAN+rVV10 single point (5 atoms, 432 k-points): 11 s on 4 vCPUs (Intel Xeon).", "Our DFT code, r²SCAN+rVV10 single point, 25 runs: from 7 s (5 atoms, 432 k-points) to 94 s (20 atoms, 108 k-points) on 16 vCPUs, summing to 12 min.", "Our DFT code, r²SCAN DFPT permittivity and Born charges with their ground state (5 atoms, 250 k-points, 1,458-point k-mesh for the density and further k-points of its own for the field's response): 15 s on 16 vCPUs (AMD EPYC).", "phonopy, phonon spectrum and thermal properties from given force constants (5 atoms): 2 s on 4 vCPUs (AMD EPYC).", "phonopy, phonon density of states from given force constants (5 atoms): 2 s on 4 vCPUs (AMD EPYC).", "phonopy, phonon dispersion from given force constants (5 atoms): 2 s on 4 vCPUs (AMD EPYC).", "Together these used 3.4 vCPU-hours."]}}